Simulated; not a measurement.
{"formula": "C10H8FeN4O2", "space_group": "P-1", "property": "refractive index and optical absorption", "method": {"name": "r²SCAN+rVV10 by independent particles, moved to HSE06's gap, without excitons, local fields, phonons or spin–orbit coupling", "program": "dft"}, "notes": ["The onsets rest on HSE06's gap, which is too narrow in such crystals, and leave out excitons, which lower a real edge and so take back much of that error, or reverse it. In our two tests, that gap lay 0.3 and 0.4 eV above the measured edge of absorption.", "Coordinates of k are in the reciprocal axes of the conventional cell."], "caution": "Some of these results are doubtful; see the notes after them.", "structure": {"cell": {"a": 7.347, "b": 8.756, "c": 8.924, "alpha": 78.34, "beta": 72.61, "gamma": 69.87}, "sites": [["Fe", "2i", 0.0328, 0.1914, 0.2065], ["C", "2i", 0.0739, 0.3183, 0.8677], ["C", "2i", 0.1632, 0.3146, 0.7077], ["C", "2i", 0.1987, 0.8408, 0.3185], ["C", "2i", 0.2589, 0.0485, 0.9228], ["C", "2i", 0.2911, 0.9146, 0.0482], ["C", "2i", 0.3093, 0.1725, 0.6552], ["C", "2i", 0.3247, 0.6826, 0.3031], ["C", "2i", 0.3577, 0.0379, 0.764], ["C", "2i", 0.4204, 0.7574, 0.0243], ["C", "2i", 0.438, 0.6405, 0.1535], ["O", "2i", 0.2111, 0.36, 0.326], ["O", "2i", 0.3746, 0.6999, 0.6469], ["N", "2i", 0.1214, 0.1888, 0.9742], ["N", "2i", 0.1466, 0.2828, 0.2707], ["N", "2i", 0.182, 0.9555, 0.1942], ["N", "2i", 0.2066, 0.7581, 0.7184], ["H", "2i", -0.0379, 0.4273, 0.9141], ["H", "2i", 0.1085, 0.8788, 0.4332], ["H", "2i", 0.1188, 0.4215, 0.6261], ["H", "2i", 0.335, 0.5943, 0.4066], ["H", "2i", 0.3843, 0.1692, 0.531], ["H", "2i", 0.4703, 0.9255, 0.7271], ["H", "2i", 0.5056, 0.7281, 0.9064], ["H", "2i", 0.4609, 0.4823, 0.8606]], "relaxed_in": "r²SCAN+rVV10", "starting_structure": "a measured one from the Crystallography Open Database"}, "values": {"refractive_index_at_long_wavelengths": 2.06, "electronic_permittivity": 4.23, "refractive_index_at_589_nm": 2.21, "refractive_index_at_589_nm_by_polarisation": {"at 33° from c": 2.1, "at 28° from b": 2.11, "at 59° from c": 2.41}, "birefringence_at_long_wavelengths": 0.227, "birefringence_at_589_nm": 0.316, "abbe_number": null, "onset_of_direct_absorption_at_1_per_μm_eV": 2.63, "onset_above_band_gap_eV": 0.05, "onset_of_direct_absorption_at_10_per_μm_eV": 3.29, "direct_absorption_at_589_nm_per_μm": 0, "efficiency_of_an_ideal_solar_cell_0.5_μm_thick_by_direct_absorption_percent": 7.9}, "ground_state": {"method": "r²SCAN+rVV10", "program": "dft", "energy_above_hull_meV_per_atom": 350, "magnetic_order": "none"}, "notes_on_the_results": {"notes": ["The shift to HSE06's gap, of 1.14 eV, is probably set by d or f levels. It would then be false for the other transitions, and this spectrum far from the real one.", "Every transition is moved up by 1.14 eV, which makes the least direct gap 2.63 eV, as in HSE06. The band gap in HSE06 is 2.58 eV, and without phonons nothing is absorbed between the two.", "The transition across r²SCAN+rVV10's least direct gap, at a point near k = (0.4, 0.43, 0.64), is forbidden or nearly so: its Kane energy 2|p|²/m is under 0.01 eV. The first transition at that point whose mean Kane energy is 1 eV or more lies 2.15 eV higher.", "Some polarisation reaches 1 per μm at 2.63 eV, and at 2.74 eV all of them do, a spread of 0.11 eV. The first polarisation lies at 48° from a and the last at 29° from b, 50° apart.", "Up to 10 eV, the mean ε₂, smoothed by 0.1 eV, has 6 peaks, of which the lowest in energy and the most prominent are 0.81 at 2.8 eV, 4.6 at 3.4 eV, 8.2 at 4.8 eV and 3.8 at 6.9 eV.", "The mean index rises by 0.2031 from 656 to 486 nm, for an Abbe number of 6.0, which doesn't count, since the crystal absorbs at or near those wavelengths.", "Sunlight (AM1.5G) offers 5.3 mA/cm² above the band gap of 2.58 eV, of which a film 500 nm thick on a mirror, with no reflection at its front, absorbs 3.8 by direct transitions. With only the radiative loss of a perfect absorber with that gap, a film's efficiency would be 7.9%.", "If this gap lies between the filled and the empty d levels of Fe, HSE06 may overstate it, since in pyrite it sets such levels over 1 eV farther apart than GW does (Zhang and Jiang, 2021, Front. Chem. 9, 747972). The onsets would then be too high, and the index too low.", "The remaining notes are on the crystal's structure and ground state.", "Its volume ends 7% smaller than in the measured structure from which it began. The calculation leaves out thermal and zero-point expansion.", "In our tests on crystals of molecules, so narrow a gap in r²SCAN+rVV10 was typically 40 to 50% narrower than HSE06's."], "on_the_method": {"known_error": "In our test on pyrite, in which so large a shift was set by d levels, this method put the edge of absorption over 1 eV too high."}}, "run_times": {"this_property": ["HSE06 single point with band energies (50 atoms, 36 k-points, bands at 7 k-points): 57 s on 32 vCPUs (Intel Xeon).", "r²SCAN+rVV10 single point with independent-particle optics (50 atoms, 36 k-points, 229 bands, k·p interpolation between the k-points): 39 s on 16 vCPUs (AMD EPYC).", "r²SCAN+rVV10 single point with independent-particle optics (50 atoms, 36 k-points, 1 k-point for the optics, 71 empty bands): 34 s on 16 vCPUs (AMD EPYC).", "Together these used 50 vCPU-minutes."]}}